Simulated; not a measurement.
{"formula": "Ni3Cu2Al", "space_group": "P-3m1", "property": "orbital make-up of the electronic states", "method": {"name": "r²SCAN, with Löwdin's projections of the states", "program": "our DFT code", "known_error": "In our tests on 61 crystals, our DFT code and VASP agreed within 0.05 eV on a centre and 1 point on a share nine times in ten, but another choice of orbitals often changes a share by 10 to 60% of itself, and typically moves a centre by 0.1 eV, or by 0.3 for an early metal's d and 0.7 for a metal's p."}, "notes": ["Our DFT code projects the states on free atoms' orbitals, made orthogonal by Löwdin's method, and our own script averages over energy, so counts and shares are approximate.", "A shell's centre is the mean energy of the middle 80% of its filled states, over all its element's atoms, and its marks are the means around their 10% and 90% points. Its count includes its share of the bonds, so a formally empty shell has one too.", "Energies are from the Fermi level, and states are counted down to −12 eV, or −17 for Al 3p. A shell may have gaps between its marks, so its centre is a mean and needn't be a level. Weight in a distant band can pull a mark far out, and the centre too.", "Densities of states are of both spins, and are converged to about 5%, except beside narrow peaks and in dips. Those at the Fermi level are averaged over about 0.1 eV, so beside a steep edge they take in its tail.", "The rest of the states lies in shells that aren't named, such as most elements' outer s, or in no orbital, as between the atoms. Most metals' empty p shells aren't projected on, so their neighbours' counts and shares take in part of that weight."], "caution": "The crystal's structure or ground state is in some doubt; see the notes after the results.", "values": {"filled_shells": {"Ni 3d": {"electrons_per_atom": 8.9, "centre_eV": -1.81, "lower_mark_eV": -3.7, "upper_mark_eV": -0.5}, "Cu 3d": {"electrons_per_atom": 9.8, "centre_eV": -3.08, "lower_mark_eV": -4.5, "upper_mark_eV": -1.5}, "Al 3p": {"electrons_per_atom": 2.5, "centre_eV": -4.31, "lower_mark_eV": -7.2, "upper_mark_eV": -1.5}}, "states_at_the_fermi_level_per_eV_per_atom": 0.59, "mean_states_per_eV_per_atom_in_ranges_from_the_fermi_level": {"−1.5 to 0 eV": 1.64, "−0.3 to 0 eV": 0.61, "0 to 0.3 eV": 0.47, "0 to 1.5 eV": 0.36}, "shares_at_the_fermi_level_percent": {"Ni 3d": 73, "Cu 3d": 8, "Al 3p": 5, "the rest": 14}, "states_at_the_fermi_level_per_eV_per_atom_of_its_element": {"Ni 3d": 0.86, "Cu 3d": 0.14, "Al 3p": 0.16}}, "structure": {"cell": {"a": 5.002, "c": 6.169}, "sites": [["Ni", "6i", 0.1649, 0.8351, 0.333], ["Cu", "1a", 0, 0, 0], ["Cu", "3e", 0.5, 0, 0], ["Al", "2d", "1/3", "2/3", 0.6513]], "relaxed_in": "r²SCAN", "starting_structure": "a calculated one from the Alexandria database"}, "ground_state": {"method": "r²SCAN", "program": "our DFT code", "energy_above_hull_meV_per_atom": 48, "magnetic_order": "ferromagnetic", "kind_of_order_is_decided_in_this_method": false}, "notes_on_the_results": {"notes": ["Within 1.5 eV of the Fermi level the density of states, per eV and atom and averaged over about 0.1 eV, is highest (2.19) at −0.70 eV. Within 1.5 eV of the Fermi level it is lowest (0.25) at +0.45 eV.", "The remaining notes are on the crystal's structure and ground state.", "The magnetic order is undecided, since the lowest states are too close to rank with confidence. DFT often gives a metal weak moments that the real one lacks, so this one's may not be real."]}, "run_times": {"this_property": ["Our DFT code, r²SCAN single point with density of states (12 atoms, 384 k-points, 2,475-point k-mesh for the density of states, spin-polarised): 32 s on 16 vCPUs (AMD EPYC)."]}}